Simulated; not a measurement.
{"formula": "C12H12Cl3FN4O3S", "space_group": "P1", "property": "orbital make-up of the electronic states", "method": {"name": "r²SCAN+rVV10, with Löwdin's projections of the states", "program": "our DFT code", "known_error": "In our tests on 61 crystals, our DFT code and VASP agreed within 0.05 eV on a centre and 1 point on a share nine times in ten, but another choice of orbitals often changes a share by 10 to 60% of itself, and typically moves a centre by 0.1 eV, or by 0.3 for an early metal's d and 0.7 for a metal's p."}, "notes": ["Our DFT code projects the states on free atoms' orbitals, made orthogonal by Löwdin's method, and our own script averages over energy, so counts and shares are approximate.", "A shell's centre is the mean energy of the middle 80% of its filled states, over all its element's atoms, and its marks are the means around their 10% and 90% points. Its count includes its share of the bonds, so a formally empty shell has one too.", "Energies are from the valence-band top, and states are counted down to −12 eV. A shell may have gaps between its marks, so its centre is a mean and needn't be a level. Weight in a distant band can pull a mark far out, and the centre too.", "The shares of the highest filled and the lowest empty state are means over any states that are degenerate with them. Those within 0.3 eV can differ, since a flatter band nearby can outweigh that state.", "The rest of the states lies in shells that aren't named, such as most elements' outer s, or in no orbital, as between the atoms.", "The remaining notes are on the crystal's structure and ground state.", "In a crystal of molecules, the gap in r²SCAN+rVV10 was typically 35 to 45% narrower than by G₀W₀ in our tests."], "caution": "Some of these results are doubtful; see the notes after them.", "values": {"filled_shells": {"C 2p": {"electrons_per_atom": 2.6, "centre_eV": -5.29, "lower_mark_eV": -9.4, "upper_mark_eV": -1.1}, "H 1s": {"electrons_per_atom": 0.6, "centre_eV": -6.32, "lower_mark_eV": -10.0, "upper_mark_eV": -3.2}, "O 2p": {"electrons_per_atom": 4.9, "centre_eV": -2.84, "lower_mark_eV": -6.6, "upper_mark_eV": -0.8}, "N 2p": {"electrons_per_atom": 3.9, "centre_eV": -5.24, "lower_mark_eV": -10.3, "upper_mark_eV": -0.7}, "S 3p": {"electrons_per_atom": 1.3, "centre_eV": -6.15, "lower_mark_eV": -6.9, "upper_mark_eV": -4.5}, "Cl 3p": {"electrons_per_atom": 5.0, "centre_eV": -2.99, "lower_mark_eV": -6.3, "upper_mark_eV": -1.1}, "F 2p": {"electrons_per_atom": 5.3, "centre_eV": -4.99, "lower_mark_eV": -7.8, "upper_mark_eV": -2.6}}, "shares_within_0.3_eV_of_the_valence_band_top_percent": {"C 2p": 53, "Cl 3p": 23, "N 2p": 21, "O 2p": 2, "the rest": 1}, "shares_within_0.3_eV_of_the_conduction_band_bottom_percent": {"C 2p": 67, "N 2p": 21, "H 1s": 4, "Cl 3p": 1, "F 2p": 1, "the rest": 7}, "shares_of_the_highest_filled_state_percent": {"C 2p": 54, "Cl 3p": 29, "N 2p": 14, "O 2p": 2, "the rest": 1}, "shares_of_the_lowest_empty_state_percent": {"C 2p": 65, "N 2p": 22, "H 1s": 4, "Cl 3p": 1, "F 2p": 1, "the rest": 7}}, "structure": {"cell": {"a": 7.49, "b": 8.109, "c": 13.691, "alpha": 73.94, "beta": 88.45, "gamma": 90.67}, "sites": [["C", "1a", 0, 0, 0], ["C", "1a", 0.0052, 0.4585, 0.8247], ["C", "1a", 0.0264, 0.3754, 0.1951], ["C", "1a", 0.0528, 0.1402, 0.9137], ["C", "1a", 0.1424, 0.0142, 0.7722], ["C", "1a", 0.1841, 0.1165, 0.8364], ["C", "1a", 0.2669, -0.0022, 0.6978], ["C", "1a", 0.2882, 0.7096, 0.2521], ["C", "1a", 0.3505, 0.1996, 0.8253], ["C", "1a", 0.3783, 0.4401, 0.5055], ["C", "1a", 0.4334, 0.0788, 0.6876], ["C", "1a", 0.4372, 0.5494, 0.5604], ["C", "1a", 0.4725, 0.1795, 0.7516], ["C", "1a", 0.493, 0.3908, 0.4368], ["C", "1a", 0.5518, 0.8291, 0.9745], ["C", "1a", 0.6113, 0.6127, 0.544], ["C", "1a", 0.668, 0.4573, 0.4201], ["C", "1a", 0.7256, 0.5703, 0.4738], ["C", "1a", 0.7914, 0.4182, 0.3436], ["C", "1a", 0.8064, 0.1703, 0.0599], ["C", "1a", 0.8376, 0.5521, 0.2527], ["C", "1a", 0.8449, 0.1055, 0.4401], ["C", "1a", 0.8725, 0.2646, 0.3537], ["C", "1a", 0.9711, 0.2929, 0.906], ["H", "1a", 0.0629, 0.1331, 0.2933], ["H", "1a", 0.0228, 0.7434, 0.0709], ["H", "1a", 0.1168, 0.5285, 0.846], ["H", "1a", 0.1558, 0.8175, 0.9627], ["H", "1a", 0.1597, 0.7084, 0.2175], ["H", "1a", 0.1869, 0.4478, 0.0688], ["H", "1a", 0.2078, 0.2334, 0.1396], ["H", "1a", 0.2822, 0.6268, 0.3297], ["H", "1a", 0.3922, 0.6687, 0.2071], ["H", "1a", 0.3488, 0.581, 0.616], ["H", "1a", 0.3841, 0.2798, 0.874], ["H", "1a", 0.4664, 0.8772, 0.026], ["H", "1a", 0.529, 0.0657, 0.6297], ["H", "1a", 0.5361, 0.9039, 0.896], ["H", "1a", 0.6246, 0.3087, 0.1165], ["H", "1a", 0.641, 0.0923, 0.1845], ["H", "1a", 0.6909, 0.8322, 0.9948], ["H", "1a", 0.6826, 0.7376, 0.2872], ["H", "1a", 0.7377, 0.0263, 0.4221], ["H", "1a", 0.7656, 0.4124, 0.9616], ["H", "1a", 0.8093, 0.8059, 0.1757], ["H", "1a", 0.8613, 0.6212, 0.4623], ["H", "1a", 0.886, 0.5369, 0.8163], ["H", "1a", 0.9681, 0.0327, 0.4528], ["O", "1a", 0.1951, 0.958, 0.3259], ["O", "1a", 0.3046, 0.612, 0.9573], ["O", "1a", 0.3174, 0.0315, 0.152], ["O", "1a", 0.5139, 0.9241, 0.2939], ["O", "1a", 0.5221, 0.5165, 0.0899], ["O", "1a", 0.612, 0.5607, 0.9118], ["N", "1a", 0.0664, 0.845, 0.0123], ["N", "1a", 0.1418, 0.347, 0.127], ["N", "1a", 0.69, 0.1949, 0.1287], ["N", "1a", 0.7715, 0.7078, 0.2379], ["N", "1a", 0.8474, 0.3059, 0.9776], ["N", "1a", 0.8816, 0.0188, 0.0714], ["N", "1a", 0.9496, 0.527, 0.18], ["N", "1a", 0.9893, 0.2447, 0.2805], ["S", "1a", 0.3321, 0.9212, 0.2563], ["S", "1a", 0.4935, 0.6137, 0.9844], ["Cl", "1a", 0.1589, 0.3682, 0.5224], ["Cl", "1a", 0.2132, 0.884, 0.6133], ["Cl", "1a", 0.4206, 0.2467, 0.3745], ["Cl", "1a", 0.6789, 0.2808, 0.7387], ["Cl", "1a", 0.691, 0.7416, 0.6155], ["Cl", "1a", 0.936, 0.914, 0.7819], ["F", "1a", 0.0472, 0.4305, 0.7315], ["F", "1a", 0.7968, 0.1458, 0.529]], "relaxed_in": "r²SCAN+rVV10", "starting_structure": "a measured one from the Crystallography Open Database"}, "ground_state": {"method": "r²SCAN+rVV10", "program": "our DFT code", "energy_above_hull_meV_per_atom": 248, "magnetic_order": "none"}, "notes_on_the_results": {"notes": ["What a shell has below the lowest energy that is counted, as in the 2s bands of N, O and F, is left out, so its count can be short. That limit may run through a band here, so the marks and centres of N 2p may depend on it."]}, "run_times": {"this_property": ["Our DFT code, r²SCAN+rVV10 single point with density of states (72 atoms, 48 k-points, 280-point k-mesh for the density of states): 16 min on 16 vCPUs (Intel Xeon)."]}}